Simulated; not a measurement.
{"formula": "Mg2Cu3In3", "space_group": "P6_3/mcm", "property": "optical response and colour of a metal", "method": {"name": "r²SCAN", "program": "dft", "known_error": "In our tests on 21 metals, its reflectance near 633 nm missed the measured one by 4 percentage points in the median, but by 19 to 28 in copper, TiN and AuAl₂, and in an earlier test by 38 in VN."}, "notes": ["The spectrum is that of independent particles, without local fields or spin–orbit coupling. The free electrons' damping isn't calculated, but taken as 0.1 eV. The transitions between bands are smeared by 0.1 eV, and their lifetimes, which would smooth peaks and dips, are left out.", "A reflectance is a flat surface's at normal incidence, and the colour is that of its mirror reflection in daylight. They and ε are means over polarisations. The film is free-standing and has that mean ε, and the sunlight is AM1.5G. The sphere is far smaller than the wavelength, and a value for a range is a mean over photon energy. The dip is the lowest clear local minimum from 390 to 750 nm, and its place is only rough.", "r²SCAN puts the filled d bands of Cu too high, so any transitions from them begin too low, in a true metal by some tenths of an eV.", "The lowest plasmon is taken as the first energy at which ε₁ rises through zero with an ε₂ under 2, or under 5 if that zero is sharp. The strongest peak of energy loss can lie far higher. Over 8 eV ε₁ often grazes zero, so the plasmon can be many eV wide, and another zero could have counted. Its energy hasn't been tested against measurement."], "values": {"unscreened_plasma_energy_of_free_electrons_eV": 6.44, "least_unscreened_plasma_energy_over_polarisations_eV": 6.05, "polarisation_of_plasmon_and_onset": "along c", "lowest_plasmon_eV": 11.75, "interband_onset_eV": null, "reflectance_percent": {"450 nm": 81, "550 nm": 79, "633 nm": 74, "650 nm": 75}, "permittivity_at_633_nm": {"ε1": -19, "ε2": 27}, "dip_in_reflectance": {"wavelength_nm": 620, "reflectance_percent": 74}, "interband_ε2": {"0.5 eV": 101, "0.75 eV": 70, "1 eV": 44, "1.25 eV": 26, "1.5 eV": 36, "2 eV": 27, "3 eV": 6.9, "5 eV": 3.0}, "plasmonic_quality_−ε1/ε2_at_633_nm": 0.72, "colour_CIELAB": {"L*": 91, "a*": -2, "b*": -2, "C*": 3}, "sunlight_absorbed_by_an_opaque_piece_percent": 20, "daylight_through_a_10_nm_film_percent": 14, "width_of_hyperbolic_range_eV": 0.0, "absorption_of_a_small_sphere_in_water_um2_per_um3": {"400 to 700 nm": 8.1, "700 to 1350 nm": 2.6}, "mean_interband_ε2_from_800_to_2500_nm": 50}, "structure": {"cell": {"a": 7.696, "c": 5.771}, "sites": [["Mg", "4d", "1/3", "2/3", 0], ["Cu", "6g", 0.3795, 0, 0.25], ["In", "6g", 0.7278, 0, 0.25]], "relaxed_in": "r²SCAN", "starting_structure": "a calculated one from the Alexandria database"}, "ground_state": {"method": "r²SCAN", "program": "dft", "energy_above_hull_meV_per_atom": 88, "magnetic_order": "none"}, "notes_on_the_results": {"notes": ["The free electrons' plasma energy is 6.44 eV (6.1 across c and 7.1 along c). The plasmon is given for light polarised along c, where the crystal conducts best. With the transitions between bands, the lowest plasmon lies at 11.75 eV, where that polarisation's ε₁ rises through zero and ε₂, with the free electrons' part, is 0.56.", "Up to 8 eV, the mean ε₂ of the transitions between bands has a local peak of 40 at 1.6 eV. For light polarised along c, the ε₂ of the transitions between bands is already over 1 at 0.3 eV, the lowest energy that is looked at, so no onset is given. A clear window, in which it stays under 1 just above the plasmon, is looked for only where the plasmon lies under 5 eV.", "At 633 nm, depending on the polarisation, it reflects 72% across c and 78% along c, a contrast of 5 points by the unrounded values.", "The absorption of a small sphere of it in water has no strong, clear peak between 0.5 and 5 eV, but rises to 153 μm² per μm³ by 5 eV. The sphere's plasmon needs ε₁ near −3.5 and a small ε₂."]}, "run_times": {"this_property": ["r²SCAN single point with independent-particle optics (16 atoms, 288 k-points, 206 bands, k·p interpolation between the k-points): 4.2 min on 4 vCPUs (Intel Xeon)."]}}